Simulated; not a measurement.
{"material": "amorphous Si₁₇Te₆₇Se₁₆", "family": "selector and phase-change alloys", "design": {"base": "Te", "second": "Se", "second_percent": 16, "third": "Si", "third_percent": 17, "fourth": null, "fourth_percent": 0}, "nominal_atomic_percent": {"Se": 16.0, "Si": 17.0, "Te": 67.0}, "method": "One cell of this glass, which learned potentials quenched from the melt and DFT then relaxed. One cell's values scatter about the glass's. The melts were cooled under a load, which was chosen to bring six trial glasses near their measured densities. So fast a quench leaves more disorder than a real glass has, and the composition may really crystallise or unmix. VASP then calculated the cells in r²SCAN+rVV10 at one k-point, without spin. A cell counts as relaxed if no force is over 0.15 eV/Å. A learned potential proposes how the ions follow a strain or a field, and directions in which it slides are pinned. That can leave one cell's modulus a fifth too high. The moduli are Voigt's averages, an upper bound. Neighbours are counted within 0.4 Å of the sum of their covalent radii but not across four-membered rings, and their means are over the atoms. The mean bond length averages each kind of bond's median. The formation energy is from the elements' crystals and molecules, whose runs had their own cutoff and k-meshes, with no correction. The electrons' responses are plain r²SCAN's. The spectrum is of independent electrons on a finer mesh, with the empty bands raised by HSE06's shift. Tauc's line is fitted where α is 100,000 to 400,000 per cm. The index is at 1550 nm, from that spectrum alone. The index leaves out the defects' absorption, below the Tauc gap or under 0.25 eV in r²SCAN. A nearly gapless cell's index can be a fifth from the others'.", "check_against_measurements": {"summary": "Against measurements on chalcogenide films and glasses, this method's mean error, and its root-mean-square error in a change, were: density 3% low and 4% (32 cases, and 1 with no value); Young's modulus 14% low and 20% (32 cases); index 7% high and 11% (18 cases); dielectric constant κ 4% high and 24% (8 cases, and 2 with no value); Tauc gap 22% low and 29% (27 cases). Over amorphous materials of all sorts, they were 1% high and 2% for 50 bond lengths, and 1% high and 13% for 53 coordination numbers. Between like materials the Tauc gap did no better than predicting no change. There were too few cases to judge dielectric constant κ. No formation energy or thermal conductivity was compared.", "properties": {"density": {"bar": "met", "least_change_taken_as_resolved": "10%"}, "Young's modulus": {"bar": "missed, with an error in a change of 20%, against a bar of 13% and 44% for predicting no change", "least_change_taken_as_resolved": "22%"}, "refractive index": {"bar": "missed, with an error in a change of 11%, against a bar of 3.5% and 22% for predicting no change", "least_change_taken_as_resolved": "13%"}, "mean bond length": {"bar": "missed, with an error in a change of 2.7% among films, against a bar of 2% and 22% for predicting no change", "least_change_taken_as_resolved": "4%"}, "mean coordination number": {"bar": "missed, with an error in a change of 13% (15% among films), against a bar of 10% and 69% for predicting no change", "least_change_taken_as_resolved": "17%"}}, "failed": {"Tauc gap, between like materials": "an error in a change of 29%, against a bar of 9% and 24% for predicting no change"}}, "atoms_in_the_cell": {"Se": 16, "Si": 17, "Te": 67}, "density_g_per_cm3": 4.952, "youngs_modulus_gpa": 19.247, "mean_coordination": 2.46, "mean_bond_length_angstrom": 2.61, "formation_energy_ev_per_atom": -0.025, "bulk_modulus_gpa": 13.935, "shear_modulus_gpa": 7.579, "failures": [], "structure_from_the_learned_potential": {"cubic_cell_side_angstrom": 15.178, "positions_angstrom": {"Se": [[6.983, 14.906, 7.272], [13.245, 6.387, 7.334], [0.203, 11.69, 13.799], [6.381, 5.179, 8.938], [13.068, 0.231, 8.607], [1.393, 9.219, 0.77], [0.966, 8.592, 12.035], [12.229, 3.636, 9.699], [14.231, 11.839, 2.238], [0.319, 5.421, 10.271], [0.171, 3.196, 7.464], [0.29, 1.769, 10.631], [8.793, 4.921, 11.52], [2.943, 5.72, 7.274], [12.605, 7.237, 10.893], [4.627, 8.458, 8.639]], "Si": [[2.914, 8.036, 7.154], [14.671, 6.824, 11.885], [4.323, 6.22, 9.025], [9.191, 0.005, 7.903], [14.761, 13.962, 2.958], [7.602, 1.641, 6.219], [14.402, 14.943, 10.442], [0.84, 11.436, 0.809], [0.152, 10.298, 6.093], [7.16, 6.316, 10.764], [13.912, 4.484, 6.233], [4.361, 1.164, 12.351], [0.146, 9.428, 13.998], [3.355, 3.371, 15.158], [13.098, 2.331, 3.426], [13.36, 5.621, 9.484], [13.948, 2.288, 9.015]], "Te": [[0.722, 14.013, 5.193], [3.919, 2.048, 2.101], [1.262, 2.865, 13.964], [9.592, 6.455, 13.467], [9.135, 0.997, 4.268], [0.572, 12.886, 9.76], [14.349, 5.924, 14.201], [2.163, 0.223, 13.069], [14.384, 8.613, 4.444], [10.301, 10.826, 12.091], [6.847, 8.104, 1.111], [3.561, 15.101, 8.585], [10.135, 13.999, 15.024], [3.049, 8.483, 4.683], [6.238, 14.587, 1.149], [11.931, 3.095, 5.546], [4.984, 10.769, 13.977], [6.275, 12.062, 9.18], [6.015, 14.415, 12.388], [5.274, 10.72, 1.565], [8.408, 9.686, 6.315], [8.185, 8.521, 10.136], [3.148, 5.692, 0.896], [10.068, 7.433, 1.608], [8.71, 1.331, 15.167], [6.468, 7.209, 4.009], [0.95, 9.243, 8.223], [13.793, 12.238, 6.605], [8.493, 5.469, 4.749], [3.409, 5.471, 11.241], [7.477, 0.975, 10.747], [5.385, 7.063, 12.412], [9.631, 14.446, 10.283], [7.81, 5.425, 0.155], [12.504, 15.121, 2.841], [12.797, 11.32, 10.794], [10.886, 9.899, 2.587], [2.802, 12.909, 1.336], [5.261, 4.546, 2.466], [0.166, 5.221, 4.273], [1.025, 15.085, 1.225], [11.684, 9.01, 5.1], [3.07, 13.204, 11.021], [3.538, 1.454, 6.097], [9.362, 7.565, 7.834], [12.19, 10.362, 8.217], [13.147, 14.336, 12.554], [8.03, 12.488, 0.978], [12.455, 6.122, 2.576], [9.143, 2.579, 7.997], [4.528, 11.778, 6.939], [5.665, 3.19, 5.87], [5.351, 14.563, 3.856], [4.225, 2.185, 10.026], [8.87, 11.638, 8.259], [10.574, 14.297, 6.04], [10.404, 2.322, 13.183], [11.367, 11.204, 14.557], [0.429, 2.561, 3.452], [7.346, 9.367, 13.535], [6.153, 11.994, 4.725], [12.067, 3.631, 1.488], [2.086, 11.235, 4.745], [8.308, 3.464, 2.798], [5.384, 3.057, 13.65], [12.955, 1.621, 13.854], [13.059, 8.441, 14.478]]}}, "structure_relaxed_by_dft": {"cubic_cell_side_angstrom": 15.112, "positions_angstrom": {"Se": [[6.858, 14.952, 7.187], [13.361, 6.3, 7.185], [0.31, 11.638, 13.675], [6.472, 5.256, 9.041], [13.001, 0.191, 8.365], [1.396, 9.142, 0.753], [1.092, 8.503, 11.949], [12.248, 3.595, 9.567], [14.134, 11.709, 2.161], [0.447, 5.311, 10.177], [0.264, 3.078, 7.335], [0.278, 1.61, 10.506], [8.418, 4.598, 12.024], [3.066, 5.666, 7.334], [12.667, 7.205, 10.681], [4.458, 8.453, 8.916]], "Si": [[2.91, 7.979, 7.256], [14.69, 6.766, 11.723], [4.362, 6.188, 9.155], [9.099, 0.062, 7.771], [14.597, 13.84, 2.859], [7.536, 1.75, 6.134], [14.32, 14.734, 10.187], [0.866, 11.373, 0.772], [0.088, 10.218, 6.073], [7.212, 6.235, 10.992], [13.995, 4.398, 6.071], [4.313, 1.256, 12.153], [0.213, 9.374, 13.878], [3.402, 3.42, 15.086], [13.076, 2.289, 3.247], [13.444, 5.545, 9.333], [13.93, 2.214, 8.861]], "Te": [[0.589, 13.965, 5.124], [3.786, 2.052, 2.08], [1.312, 2.894, 13.87], [9.262, 6.07, 14.067], [8.968, 1.003, 4.132], [0.606, 12.696, 9.506], [14.216, 5.924, 14.038], [2.18, 0.325, 13.069], [14.18, 8.587, 4.416], [10.292, 11.02, 12.139], [6.598, 8.225, 1.57], [3.388, 15.09, 8.437], [9.828, 14.089, 14.394], [3.109, 8.528, 4.808], [6.256, 14.929, 1.095], [11.948, 3.11, 5.358], [5.14, 10.901, 14.07], [6.25, 11.757, 9.291], [5.961, 14.432, 12.183], [5.288, 10.846, 1.821], [8.192, 9.427, 6.409], [8.762, 8.166, 10.406], [3.102, 5.756, 0.811], [10.021, 7.231, 1.892], [8.907, 1.625, 14.787], [6.076, 7.139, 4.39], [0.866, 9.126, 8.21], [13.621, 12.139, 6.621], [8.326, 5.457, 4.902], [3.517, 5.276, 11.341], [7.472, 1.097, 10.606], [5.396, 7.15, 12.518], [9.516, 14.36, 10.124], [7.144, 5.264, 0.751], [12.375, 15.026, 2.642], [12.763, 11.142, 10.715], [10.741, 9.778, 2.611], [2.761, 12.902, 1.408], [4.646, 4.695, 2.993], [0.365, 5.092, 4.134], [0.872, 14.976, 1.103], [11.494, 8.842, 5.162], [3.118, 13.167, 10.699], [3.557, 1.494, 5.828], [9.439, 7.383, 7.863], [12.0, 10.273, 8.108], [12.985, 14.047, 12.229], [7.997, 12.767, 0.914], [12.609, 6.06, 2.463], [9.133, 2.633, 7.888], [4.476, 11.912, 7.066], [5.635, 3.371, 5.802], [5.26, 14.626, 3.808], [4.2, 2.296, 9.795], [8.8, 11.48, 8.231], [10.45, 14.351, 5.819], [10.794, 2.371, 12.84], [11.388, 11.363, 14.593], [0.499, 2.43, 3.322], [7.316, 9.198, 13.786], [6.074, 12.008, 4.788], [12.341, 3.624, 1.219], [2.013, 11.315, 4.83], [8.693, 3.785, 2.632], [5.446, 2.95, 13.613], [13.097, 1.256, 13.757], [12.998, 8.452, 14.237]]}}, "run_times": ["melt and quench on a learned NEP in LAMMPS, and an anneal on PET-MAD-S 1.6, 6 runs (100 atoms): 1,160 to 1,190 s each on 4 vCPUs (AMD EPYC).", "r²SCAN+rVV10 relaxation in VASP, 6 runs (100 atoms): 835 to 2,710 s each on 16 vCPUs (AMD EPYC, Intel Xeon).", "r²SCAN response to a field in VASP, with no result, 3 runs: 162 to 14,499 s each on 16 vCPUs (AMD EPYC).", "r²SCAN+rVV10 elastic constants in VASP, 6 runs (100 atoms): 964 to 1,635 s each on 16 vCPUs (AMD EPYC, Intel Xeon).", "HSE06 levels in VASP, 4 runs (100 atoms): 161 to 298 s each on 16 vCPUs (AMD EPYC, Intel Xeon).", "r²SCAN optical spectrum in VASP, 4 runs (100 atoms): 694 to 1,515 s each on 16 vCPUs (AMD EPYC, Intel Xeon).", "r²SCAN response to a field in VASP (100 atoms): 3,883 s on 16 vCPUs (AMD EPYC).", "r²SCAN+rVV10 force constants in VASP (100 atoms): 752 s on 16 vCPUs (AMD EPYC)."]}